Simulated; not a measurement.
{"reaction": "As(SiMe3)3 → As(SiMe3)2 + SiMe3", "what": "Loss of SiMe3 from tris(trimethylsilyl)arsine as a radical, in the gas", "ligands": {"SiMe3": "trimethylsilyl"}, "about": "Each species is calculated as one uncharged molecule in vacuum, in its lowest form found, whatever its form in a real solid, liquid or vapour. Molecules are chosen to fill series, and some have never been made.", "series": ["Loss of SiMe3 from M(SiMe3)3 as a radical, in the gas", "Loss of X from AsX3 as a radical, in the gas", "Loss of SiMe3 from As(SiMe3)Z2 as a radical, in the gas"], "method": {"program": "The DFT code, in Gaussian basis sets, with all electrons and scalar relativity (X2C).", "structures": "Shapes, conformers and spins were searched with the learned potential OrbMol-v2. The lowest few of each spin were then relaxed in PBE0-D3(BJ), which also gave the harmonic vibrations. That used x2c-TZVPPall on C and H, and the energies' basis on other atoms.", "energies": "Single points on those structures, each with a search for lower electronic states, in x2c-TZVPPall (quadruple zeta from K on) with added diffuse functions, and with no counterpoise correction. Open shells are unrestricted, and so is a singlet where that lowers it. Each species has the spin that is lowest in ωB97M-V, which is the main method. ωB97M(2) is a double hybrid.", "CCSD(T)": "On restricted Hartree–Fock orbitals, in x2c-TZVPPall, plus MP2's change on going to x2c-QZVPPall with added diffuse functions. Hf to Hg instead have cc-pwCVTZ-PP and cc-pwCVQZ-PP, with core potentials. The valence is correlated, with any shells just under it, and the rest is frozen. It isn't extrapolated to a complete basis.", "thermal_terms": "An ideal gas at 1 bar, of rigid rotors with PBE0-D3(BJ)'s unscaled harmonic vibrations. The entropy of modes under about 100 cm⁻¹ is damped by Grimme's formula. Only one conformer counts, so entropies and free energies of floppy molecules are rough. All the methods share these terms, and the spin–orbit shift.", "charges_and_bond_orders": "Intrinsic charges and spin populations come from the DFT code's own form of intrinsic atomic orbitals, and bond orders are Wiberg–Mayer indices in similar orbitals.", "spin_orbit_coupling": "Only degenerate radicals' first-order lowering is counted, from their PBE0 orbitals, or for a free atom from the DFT code's built-in PBE atom."}, "check_against_measurements": "On 36 measured main-group bond enthalpies (nearly all to H, halogens or alkyls, and none of them to Ga or In), ωB97M-V is off by a mean of 10 kJ/mol (3.1%), and passes the marks that were set beforehand. Its changes between like molecules are 18% off, and 40 of the 40 clear ones have the right sign. The other methods' mean errors are PBE0-D3(BJ) 4.7% on 39, r²SCAN-D4 5.4% on 39, ωB97M(2) 3.3%, CCSD(T) 3.3% on 38. Cases that the two ωB97M functionals were probably fitted to don't count for those.", "check_of_the_search": "Of 139 random reactions that were searched again, with 2.5 times the effort and other random starts, 0 of 263 species and 2 of 32 saddles came out over 4 kJ/mol lower. The largest fall in a barrier was 41 kJ/mol (13%). The reaction enthalpies moved by a mean of 0.1 kJ/mol (0.04%). That leaves out 1 whose repeat hadn't ended.", "products_less_reactants": {"enthalpy_at_298_K_kJ_per_mol": {"ωB97M-V": 308.1, "PBE0-D3(BJ)": 299.1, "r²SCAN-D4": 284.9, "ωB97M(2)": 312.4, "CCSD(T)": 308.6}, "agreement": "The 5 values agree on its sign. They span 27 kJ/mol, or 9% of ωB97M-V's.", "its_parts_kJ_per_mol": {"ωB97M-V electronic energy": 316.0, "spin–orbit shift": 0.0, "PBE0-D3(BJ) zero-point energy": -9.0, "heating to 298 K": 1.0}, "PBE0-D3(BJ)_entropy_at_298_K_J_per_mol_K": 210, "ωB97M-V_Gibbs_energy_at_1_bar_kJ_per_mol": {"298 K": 245, "500 K": 202, "700 K": 160}, "D3(BJ)_dispersion's_part_of_PBE0's_value_kJ_per_mol": 33.6}, "the_broken_bond_in_PBE0-D3(BJ)": {"ligand": "SiMe3", "distances_Å": {"As–Si": 2.355}, "bond_order": 0.94, "relaxed_force_constant_N_per_m": 160, "ligand's_intrinsic_charge_e": 0.13, "ligand's_Bader_charge_e": 0.5, "electronic_energy_to_part_the_unrelaxed_fragments_kJ_per_mol": 310, "their_relaxation_afterwards_kJ_per_mol": {"the rest": -3, "the ligand": -1}}, "ceilings_on_the_rate": {"method": "A rough ceiling, as no path was searched: the equilibrium constant, times the rate at which the two products would rejoin if every collision of hard spheres 5 Å across did so, and at most kT/h. A barrier to rejoining, a change of spin or the need to line up makes the real rate lower, perhaps by powers of ten. It's the forward rate alone, in the high-pressure limit, so a small molecule at a reactor's pressure can be far slower, and a surface far faster. The rates aren't checked against measurements, and an error of 10 kJ/mol changes one 8-fold at 300 °C. The methods share their entropies, whose error can be tenfold too, and isn't in the spread.", "200 °C": {"log10_of_the_rate_per_s": {"ωB97M-V": -13.2, "PBE0-D3(BJ)": -12.2, "r²SCAN-D4": -10.7, "ωB97M(2)": -13.7, "CCSD(T)": -13.3}, "spread_across_methods_in_powers_of_ten": 3.0, "in_ωB97M-V": {"set_by": "the products' parting", "ΔH_kJ_per_mol": 306, "log10_of_the_prefactor_of_exp(−ΔH/RT)_per_s": 20.5}}, "300 °C": {"log10_of_the_rate_per_s": {"ωB97M-V": -7.3, "PBE0-D3(BJ)": -6.5, "r²SCAN-D4": -5.2, "ωB97M(2)": -7.7, "CCSD(T)": -7.4}, "spread_across_methods_in_powers_of_ten": 2.5, "in_ωB97M-V": {"set_by": "the products' parting", "ΔH_kJ_per_mol": 304, "log10_of_the_prefactor_of_exp(−ΔH/RT)_per_s": 20.4}}, "400 °C": {"log10_of_the_rate_per_s": {"ωB97M-V": -3.2, "PBE0-D3(BJ)": -2.5, "r²SCAN-D4": -1.4, "ωB97M(2)": -3.5, "CCSD(T)": -3.2}, "spread_across_methods_in_powers_of_ten": 2.1, "in_ωB97M-V": {"set_by": "the products' parting", "ΔH_kJ_per_mol": 303, "log10_of_the_prefactor_of_exp(−ΔH/RT)_per_s": 20.3}}}, "species": [{"species": "As(SiMe3)3", "name": "tris(trimethylsilyl)arsine", "formula": "C9H27AsSi3", "spin": "singlet", "starts_relaxed": {"by the learned potential": 32, "by DFT, until clearly higher": 1}, "in_PBE0-D3(BJ)": {"bonds_to_the_centre": [{"ligand": "SiMe3", "count": 3, "distances_Å": {"As–Si": 2.355}, "bond_order": 0.94, "relaxed_force_constant_N_per_m": 160, "ligand's_intrinsic_charge_e": 0.13}], "angles_degrees": {"Si–As–Si": [101]}, "centre's_charge_e": {"intrinsic": -0.4, "Bader": -1.49}, "dipole_moment_D": 1.22, "highest_filled_level_eV": -6.18, "orbital_gap_eV": 5.85, "zero_point_energy_kJ_per_mol": 883.3, "entropy_at_298_K_J_per_mol_K": 673, "strongest_harmonic_infrared_bands_[cm⁻¹,km/mol]": [[842, 434], [858, 478], [1268, 141], [1276, 96], [3125, 103]], "atoms_Å": "As 0.000 0.000 0.000; C 2.530 2.437 0.792; Si 1.986 0.663 1.078; C 3.363 -0.488 0.529; C 1.696 0.412 2.915; H 3.471 2.618 1.319; H 1.796 3.149 1.173; H 2.689 2.647 -0.266; H 4.257 -0.312 1.135; H 3.634 -0.334 -0.516; H 3.072 -1.533 0.653; H 0.886 1.044 3.283; H 1.432 -0.626 3.124; H 2.600 0.657 3.480; C -0.857 0.158 -3.327; Si 0.675 -0.015 -2.257; C 1.916 1.302 -2.757; C 1.432 -1.703 -2.568; H -0.597 -0.011 -4.376; H -1.617 -0.574 -3.045; H -1.300 1.152 -3.250; H 2.859 1.192 -2.219; H 1.537 2.308 -2.573; H 2.130 1.211 -3.826; H 1.728 -1.800 -3.616; H 0.716 -2.494 -2.340; H 2.317 -1.866 -1.951; C -3.006 1.520 -0.441; Si -1.269 1.981 0.096; C -1.330 2.552 1.884; C -0.667 3.402 -0.973; H -3.669 2.387 -0.376; H -3.024 1.157 -1.471; H -3.410 0.732 0.197; H -2.046 3.372 1.986; H -1.649 1.742 2.543; H -0.361 2.910 2.232; H 0.352 3.697 -0.720; H -0.693 3.147 -2.033; H -1.318 4.269 -0.824"}}, {"species": "As(SiMe3)2", "name": "bis(trimethylsilyl)arsenic", "formula": "C6H18AsSi2", "spin": "doublet", "⟨S²⟩_in_ωB97M-V": 0.753, "starts_relaxed": {"by the learned potential": 32, "by DFT, until clearly higher": 1}, "in_PBE0-D3(BJ)": {"bonds_to_the_centre": [{"ligand": "SiMe3", "count": 2, "distances_Å": {"As–Si": 2.363}, "bond_order": 0.96, "relaxed_force_constant_N_per_m": 157, "ligand's_intrinsic_charge_e": 0.13}], "angles_degrees": {"Si–As–Si": [100]}, "centre's_charge_e": {"intrinsic": -0.26, "Bader": -0.99}, "centre's_intrinsic_spin_population": 0.97, "dipole_moment_D": 1.53, "highest_filled_level_eV": -6.24, "orbital_gap_eV": 3.32, "zero_point_energy_kJ_per_mol": 586.9, "entropy_at_298_K_J_per_mol_K": 546, "strongest_harmonic_infrared_bands_[cm⁻¹,km/mol]": [[842, 262], [856, 273], [875, 95], [1267, 117], [3124, 56]], "atoms_Å": "As 0.000 0.000 0.000; C 0.142 -3.428 0.533; Si -0.371 -1.853 1.418; C -2.145 -2.005 2.017; C 0.740 -1.599 2.907; H 1.180 -3.366 0.200; H -0.482 -3.626 -0.339; H 0.057 -4.280 1.213; H -2.473 -1.088 2.510; H -2.839 -2.219 1.203; H -2.216 -2.820 2.743; H 0.659 -2.445 3.596; H 1.785 -1.506 2.604; H 0.468 -0.692 3.451; C -3.390 0.549 -0.485; Si -1.907 -0.170 -1.384; C -2.285 -1.922 -1.945; C -1.546 0.873 -2.901; H -3.196 1.577 -0.175; H -3.645 -0.030 0.403; H -4.259 0.554 -1.150; H -1.424 -2.370 -2.446; H -3.116 -1.906 -2.656; H -2.568 -2.570 -1.114; H -2.407 0.884 -3.574; H -0.689 0.481 -3.453; H -1.320 1.904 -2.621"}}, {"species": "SiMe3", "name": "trimethylsilyl radical", "formula": "C3H9Si", "smiles": "C[Si](C)C", "spin": "doublet", "⟨S²⟩_in_ωB97M-V": 0.751}], "run_times": ["search over shapes, conformers and spins, with the learned potential OrbMol-v2, 3 runs (13 to 40 atoms): 19 to 397 s each on 4 vCPUs (AMD EPYC).", "PBE0-D3(BJ) relaxations and vibrations, in the DFT code, 2 runs (27 to 40 atoms): 319 to 533 s each on 16 vCPUs (AMD EPYC).", "single points in four functionals, with PBE0's charges and bond orders, in the DFT code, 2 runs (27 to 40 atoms): 189 to 250 s each on 16 vCPUs (AMD EPYC).", "PBE0-D3(BJ) relaxations and vibrations, in the DFT code (13 atoms): 36 s on 4 vCPUs (AMD EPYC).", "single points in four functionals, with PBE0's charges and bond orders, in the DFT code (13 atoms): 38 s on 4 vCPUs (AMD EPYC).", "CCSD(T) in a triple-zeta basis, and MP2 in a quadruple-zeta one, in the DFT code, 2 runs (27 to 40 atoms): 92 to 98 s each on one H200.", "CCSD(T) in a triple-zeta basis, and MP2 in a quadruple-zeta one, in the DFT code (13 atoms): 49 s on 16 vCPUs (AMD EPYC).", "PBE0-D3(BJ) single points of the two unrelaxed fragments, in the DFT code (27 atoms): 20 s on 16 vCPUs (AMD EPYC)."]}